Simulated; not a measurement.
{"formula": "Ti2CoPd", "space_group": "P4/mmm", "property": "surface energy and work function", "of": {"face": "(1 0 0)", "terminations": ["2 Ti, with CoPd at 1.53 Å beneath it as cut", "CoPd, with 2 Ti at 1.53 Å beneath it as cut"]}, "method": {"name": "r²SCAN on a slab", "program": "dft", "known_error": "In our r²SCAN tests on four faces of Fe and Ni, work functions were 0.25 to 1.0 eV too low, and Fe's mean surface energy matched measurement; other magnets' are untested."}, "notes": ["The slab was started in the crystal's magnetic order, and no other was tried at the face.", "The surface stress is rough: in our test on one face of a metal, it went from 0.8 to 1.9 N/m with the mesh and the thickness.", "The moments are sizes, for each element's outermost atoms, however deep those lie. Each is within a sphere whose radius is about 0.4 of its atom's shortest bond, so a change in that bond at the face changes the value by that alone.", "The slab's two sides differ, so its energy and stress are their means, and any pair of numbers is in the order of the terminations.", "The slab is bare and stoichiometric. A learned potential (PET-OMat) chose its cut and starting positions, from which r²SCAN relaxed it, with its middle held. A reconstruction may have been missed, and no other thickness was tried.", "The remaining notes are on the crystal's structure and ground state.", "r²SCAN puts the magnetic metals Cr, Fe and Co too low in energy beside many of their compounds, so one that has been made can seem unstable, most of all where that element is among its competing phases.", "r²SCAN can give a metal moments that are too large, or that the real one lacks, and can choose the wrong order."], "caution": "The crystal's structure or ground state is in some doubt; see the notes after the results.", "structure": {"cell": {"a": 3.056, "c": 6.241}, "sites": [["Ti", "2g", 0, 0, 0.2328], ["Co", "1c", 0.5, 0.5, 0], ["Pd", "1d", 0.5, 0.5, 0.5]], "relaxed_in": "r²SCAN", "starting_structure": "a calculated one from the Alexandria database", "slab": {"atoms": 40, "thickness_A": 15.3, "surface_cell": {"a": 3.06, "b": 12.48, "gamma": 90.0}}}, "values": {"mean_surface_energy_J_per_m2": 2.12, "work_function_eV": [3.72, 4.49], "mean_tensile_surface_stress_averaged_over_directions_N_per_m": 1.9, "outer_atoms_move_out_from_slab_middle_A": [{"Ti": -0.09}, {"Co": -0.29, "Pd": -0.04}], "moment_within_spheres_of_topmost_atoms_μB": [{"Co": 1.55}, {"Co": 1.34}], "their_moment_within_spheres_in_the_crystal_μB": [{"Co": 1.61}, {"Co": 1.61}]}, "ground_state": {"method": "r²SCAN", "program": "dft", "energy_above_hull_meV_per_atom": 45, "magnetic_order": "antiferromagnetic"}, "notes_on_the_results": {"notes": ["The cut breaks 21.0 Ti–Co (2.60 Å), 21.0 Ti–Pd (2.73 Å), 10.5 Ti–Ti (3.06 Å), 5.2 Co–Co (3.06 Å) and 5.2 Pd–Pd (3.06 Å) bonds per nm², for the two new faces together.", "Another cut of this face gives 2.12 J/m².", "Another cut of this face gives 2.45 J/m².", "The remaining notes are on the crystal's structure and ground state.", "The crystal's relaxation moved far from the starting structure."]}, "run_times": {"this_property": ["The learned potential PET-OMat, first guess at the structure, which DFT may not use (8 atoms): 7 s on 4 vCPUs (Intel Xeon).", "The learned potential PET-OMat, screening and relaxations of candidate slabs, 3 runs (at most 96 atoms): from 25 s (1 face) to 3.2 min (14 faces) on 16 vCPUs, summing to 4.4 min.", "r²SCAN relaxation in a fixed cell, 5 runs (spin-polarised, cell with vacuum): from 22 s (8 atoms, 144 k-points, 6 steps) to 4.9 min (40 atoms, 36 k-points, 8 steps) on 16 vCPUs (AMD EPYC), summing to 14 min.", "r²SCAN single point, 7 runs (spin-polarised): from 19 s (8 atoms, 1,944 k-points) to 3.2 min (40 atoms, 90 k-points, cell with vacuum) on 16 vCPUs (AMD EPYC), summing to 12 min.", "r²SCAN single point (8 atoms, 324 k-points, spin-polarised, cell with vacuum): 52 s on 4 vCPUs (AMD EPYC).", "Together these used 8.2 vCPU-hours.", "These runs were for 5 cuts of its faces together."]}}